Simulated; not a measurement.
{"formula": "CeZnGe", "space_group": "P6_3/mmc", "property": "optical response and colour of a metal", "method": {"name": "r²SCAN", "program": "dft", "known_error": "In our tests on 21 metals, its reflectance near 633 nm missed the measured one by 4 percentage points in the median, but by 19 to 28 in copper, TiN and AuAl₂, and in an earlier test by 38 in VN."}, "notes": ["The spectrum is that of independent particles, without local fields or spin–orbit coupling. The free electrons' damping isn't calculated, but taken as 0.1 eV. The transitions between bands are smeared by 0.1 eV, and their lifetimes, which would smooth peaks and dips, are left out.", "A reflectance is a flat surface's at normal incidence, and the colour is that of its mirror reflection in daylight. They and ε are means over polarisations. The film is free-standing and has that mean ε, and the sunlight is AM1.5G. The sphere is far smaller than the wavelength, and a value for a range is a mean over photon energy.", "The remaining notes are on the crystal's structure and ground state.", "r²SCAN leaves the 4f electron of trivalent Ce at the Fermi level, which can make an insulator a metal. A partly filled 4f shell has several states in r²SCAN, and a calculation can end in one that is up to 0.1 eV per atom above the lowest.", "r²SCAN can give a metal moments that are too large, or that the real one lacks, and can choose the wrong order."], "caution": "Some of these results are doubtful; see the notes after them.", "values": {"unscreened_plasma_energy_of_free_electrons_eV": null, "polarisation_of_plasmon_and_onset": "none, as they are those of the mean ε", "lowest_plasmon_eV": null, "interband_onset_eV": null, "reflectance_percent": {"450 nm": 47, "550 nm": 47, "633 nm": 51, "650 nm": 51}, "permittivity_at_633_nm": {"ε1": 6.5, "ε2": 22}, "interband_ε2": {"0.5 eV": 16, "0.75 eV": 17, "1 eV": 27, "1.25 eV": 18, "1.5 eV": 21, "2 eV": 21, "3 eV": 15, "5 eV": 10}, "colour_CIELAB": {"L*": 75, "a*": 2, "b*": 1, "C*": 3}, "sunlight_absorbed_by_an_opaque_piece_percent": 51, "daylight_through_a_10_nm_film_percent": 24, "width_of_hyperbolic_range_eV": 0.0, "absorption_of_a_small_sphere_in_water_um2_per_um3": {"400 to 700 nm": 13, "700 to 1350 nm": 3.8}, "mean_interband_ε2_from_800_to_2500_nm": 20}, "structure": {"cell": {"a": 4.29, "c": 16.783}, "sites": [["Ce", "2a", 0, 0, 0], ["Ce", "2b", 0, 0, 0.25], ["Zn", "4f", "1/3", "2/3", 0.1439], ["Ge", "4f", "1/3", "2/3", 0.6165]], "relaxed_in": "r²SCAN", "starting_structure": "a calculated one from the Materials Project"}, "ground_state": {"method": "r²SCAN", "program": "dft", "energy_above_hull_meV_per_atom": 0, "magnetic_order": "antiferromagnetic"}, "notes_on_the_results": {"notes": ["In this method it is a semimetal, whose few free carriers depend on how the Fermi level is smeared. Their plasma energy comes out about 1.4 eV (1.6 across c and 0.7 along c), which is too rough to count as a value, and the plasmon gets none either.", "Up to 8 eV, the mean ε₂ of the transitions between bands has local peaks of 27 at 1.0 eV and 24 at 1.8 eV. It is already over 1 at 0.3 eV, the lowest energy that is looked at, so no onset is given.", "At 633 nm, depending on the polarisation, it reflects 54% across c and 45% along c, a contrast of 8 points by the unrounded values.", "The absorption of a small sphere of it in water has no strong, clear peak between 0.5 and 5 eV, but rises to 50 μm² per μm³ by 5 eV. The sphere's plasmon needs ε₁ near −3.5 and a small ε₂.", "From 3.78 eV to 4.21 eV, ε₁ is negative for one polarisation and positive for another, and that is the widest of several such stretches. But to count as hyperbolic it has to be larger in size than ε₂ in both, and no such range is 0.05 eV wide. Within that stretch it comes nearest at 3.88 eV, where ε is −0.24 + 12i across c and 2.4 + 10i along c.", "These are the figures of the magnetic order that is given, and can change much with that order. The plasma energy and colour can be far off if the moments are false. Correlation, which makes the electrons of a narrow f band heavier, is left out, so the real plasma energies are probably lower. Its magnetic order, with its orbitals, has less symmetry than the structure, and so adds to any difference between polarisations. Domains, or warmth, would average that part out. r²SCAN misplaces the f levels of Ce, so the transitions from or to them are unreliable.", "The remaining notes are on the crystal's structure and ground state.", "Learned potentials relaxed some other structures of this formula and put them higher, and DFT didn't calculate them, so one may still be lower.", "In its magnetic order, a distortion shifts atoms by up to 0.01 Å, which is averaged out in the structure that is given."]}, "run_times": {"this_property": ["r²SCAN single point with independent-particle optics (12 atoms, 432 k-points, 124 empty bands, spin-polarised): 3.1 h on 16 vCPUs (AMD EPYC)."]}}